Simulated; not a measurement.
{"material": "amorphous SiO₂/largely crystalline HfO₂ with an oxide layer of 75% Sn and 25% Ti", "family": "dipole layers between amorphous silica and largely crystalline hafnia", "design": {"dopant": "Ti", "codopant": "Sn", "share": 75}, "added_cations_1e14_per_cm2": {"Sn": 5.44, "Ti": 1.81}, "method": "Learned potentials made this structure. NEP89 quenched the two films, and PET-MAD relaxed them, and then, with every mass set to 25 u, melted the middle of the stack at 5000 K, held it at 3200 K for 4.5 ps, cooled it to 1400 K in 9 ps and then to 100 K, and relaxed it. r²SCAN at 500 eV (PAW, Γ point, dipole correction) then relaxed it for up to 12 steps, towards 0.12 eV/Å. Atoms tagged 0 stayed where the potentials put them, and those tagged 2 moved as one body. The undoped stacks' and crystalline oxides' values were calculated beforehand in the DFT code, with the same PAW files. A threshold shift is the vacuum step of a blank, which is the same stack with a layer of HfO₂, less this stack's.", "check_against_measurements": "This method missed its check: for six elements, differences between mean shifts were 0.32 V off, where 0.25 was allowed and predicting no change gives 0.44. That supports a large change's direction, and not its size. The other quantities are unchecked. No measured shift was compared for Sn. Measured with Ti alone, in other stacks: about +0.25 V for 1 nm of its oxide (Maeng et al., Applied Physics Letters 96, 082905, 2010).", "limits": "There is no silicon channel, gate metal or fixed charge, and the layer was put at the interface by hand. The potentials have no explicit long-range electrostatics. PET-MAD's energies favour large dipoles more than r²SCAN's do, so it probably exaggerates differences between layers. The slab's free faces can set its gap. The melt's height is fixed by an assumed volume for each oxide, which the added thickness mostly repeats.", "note": "This is one small glass. Its step scatters from glass to glass by 0.6 to 1.2 V, depending on the layer, so only the mean of many is a prediction. A state's shares are as the DFT code divides it among the atoms, and another division would give other shares.", "zero_of_the_shifts": "The blank only adds HfO₂ to HfO₂, which should shift nothing, yet its vacuum step lies 0.26 ± 0.05 V from that of the stack with no layer, for an unknown cause. So the zero of these shifts is unsure by about that much, and those from the blank were mostly more negative than the measured ones. This layer's mean shift is negative from the blank and positive from the stack with no layer, so the calculation doesn't show which way it moves a threshold.", "threshold_shift_of_all_cells_V": {"mean": -0.177, "standard_error": 0.064, "cells": 120, "mean_from_the_stack_with_no_layer": 0.059}, "r2SCAN": {"vacuum_step_hafnia_less_silica_eV": -1.626, "slab_gap_eV": 3.417, "highest_filled_state_shares": {"Si": 0.02, "O": 0.96, "Hf": 0.01, "Sn": 0.01, "Ti": 0.0}, "lowest_empty_state_shares": {"Si": 0.07, "O": 0.57, "Hf": 0.02, "Sn": 0.35, "Ti": 0.0}, "threshold_shift_V": -0.286, "largest_force_left_eV_per_angstrom": 0.073, "dopants": {"Sn": {"effective_coordination_number": 4.88, "oxygen_bond_angstrom": 2.025, "share_of_its_oxygens_on_Si": 0.54, "share_of_its_oxygens_on_Hf": 0.46}, "Ti": {"effective_coordination_number": 4.06, "oxygen_bond_angstrom": 1.85, "share_of_its_oxygens_on_Si": 0.3, "share_of_its_oxygens_on_Hf": 0.6}}, "Si_O_Si_bridges": 37, "oxygens_on_one_Si": 22, "O_O_bonds": 0}, "structure_from_the_learned_potentials": {"cell_angstrom": [10.5, 10.5, 29.0], "elements": "Si Si O O O O Si Si O Si Si Si O O Si O O O O O Si Si Si O Si Si O O Si Si O Si O O O O O Si Si O O O O O O O O O O O Si O Si O O O Si O O O Si O O O O O O O O Si Si O O O O O O O O Hf Hf O Hf Hf O O Hf O O Hf Hf O O O Hf O O O O O O O Hf O O Hf Hf Hf Hf O O Hf Hf O O O Hf Hf O O O O O O Hf O O Hf Hf O O O O Hf O O Hf O O O Hf O Hf O O Sn O O Sn Sn O Ti O O Sn O Ti O O O O O O Sn Sn O O O", "tags": "010100010111011111010101011000001110111100011011101101011010000110011010122222112222222112211212121211111112222112212221112122121212211111221111111111111111111111111111", "positions_angstrom": [[0.085, 1.847, 6.122], [1.17, 8.349, 9.261], [5.733, 1.923, 8.785], [5.339, 5.375, 10.562], [9.48, 2.924, 5.491], [9.494, 8.159, 6.062], [8.336, 3.964, 6.118], [2.601, 9.878, 11.802], [6.788, 7.422, 5.832], [4.821, 3.885, 10.928], [6.792, 1.8, 9.962], [4.877, 0.703, 15.651], [6.843, 3.628, 5.543], [3.968, 0.096, 11.272], [4.646, 6.798, 10.919], [9.057, 3.692, 14.533], [7.506, 6.855, 15.528], [6.968, 9.688, 12.844], [8.656, 5.58, 6.014], [8.037, 7.32, 12.943], [0.212, 9.227, 6.413], [0.878, 1.732, 13.057], [4.4, 2.756, 8.39], [1.138, 2.472, 14.522], [8.275, 7.118, 6.494], [8.735, 7.258, 9.628], [1.787, 9.267, 10.473], [4.267, 8.167, 5.051], [3.259, 9.254, 5.801], [3.869, 7.798, 8.169], [1.657, 8.867, 5.69], [5.261, 3.991, 5.804], [8.648, 3.903, 11.98], [8.561, 5.776, 10.227], [1.697, 5.385, 13.882], [4.216, 2.88, 5.179], [4.583, 0.643, 14.077], [7.834, 0.751, 16.768], [8.548, 7.541, 14.46], [3.803, 3.403, 9.717], [1.594, 2.156, 5.573], [10.28, 0.24, 5.926], [2.362, 7.375, 8.597], [4.634, 7.751, 9.6], [3.259, 6.396, 11.714], [8.092, 7.309, 8.114], [8.303, 1.781, 9.415], [6.736, 4.522, 13.869], [10.022, 3.674, 9.688], [3.715, 9.208, 7.372], [9.576, 4.676, 10.88], [7.841, 8.288, 10.546], [5.203, 6.975, 5.73], [6.149, 2.933, 11.028], [8.313, 3.641, 7.698], [6.646, 0.453, 10.777], [7.119, 8.249, 11.99], [0.012, 2.103, 7.724], [10.323, 7.583, 9.747], [4.516, 6.73, 7.17], [3.172, 1.799, 5.85], [5.078, 5.465, 5.104], [3.427, 1.845, 7.461], [0.441, 3.887, 18.299], [0.407, 5.428, 11.395], [3.462, 0.288, 5.294], [4.916, 3.97, 7.416], [4.285, 5.394, 14.232], [5.614, 7.635, 11.936], [9.313, 2.744, 8.592], [7.919, 3.551, 13.388], [0.502, 9.185, 8.032], [10.092, 7.226, 14.542], [4.447, 4.134, 22.136], [1.97, 2.379, 23.894], [4.779, 5.884, 23.948], [10.029, 2.377, 23.949], [1.97, 5.882, 23.895], [10.338, 0.667, 18.493], [9.853, 5.734, 18.468], [3.336, 9.381, 22.421], [7.219, 9.383, 23.893], [5.924, 7.63, 23.523], [0.673, 4.126, 23.524], [4.447, 0.632, 22.137], [1.919, 7.632, 21.936], [0.672, 7.628, 23.522], [0.768, 7.227, 18.056], [2.954, 8.713, 12.849], [0.675, 0.627, 23.524], [8.587, 9.38, 22.421], [5.896, 5.988, 19.67], [5.852, 9.275, 20.09], [9.699, 0.629, 22.136], [4.075, 2.3, 18.347], [7.169, 7.628, 21.936], [0.605, 9.17, 19.825], [1.97, 9.379, 23.894], [3.06, 9.359, 20.288], [7.221, 5.883, 23.896], [8.422, 4.231, 18.365], [0.032, 5.53, 16.404], [7.084, 4.28, 19.852], [3.868, 3.706, 12.196], [7.266, 1.958, 13.337], [3.32, 7.126, 13.953], [1.774, 4.063, 19.852], [3.336, 5.884, 22.421], [5.922, 0.63, 23.524], [4.778, 9.38, 23.948], [7.217, 2.379, 23.893], [6.388, 8.592, 16.125], [1.846, 7.496, 19.79], [10.03, 5.878, 23.946], [1.919, 4.131, 21.938], [5.388, 0.756, 18.75], [8.586, 2.377, 22.422], [8.587, 5.878, 22.421], [4.776, 2.384, 23.949], [8.394, 9.469, 20.139], [3.041, 2.353, 20.233], [10.495, 9.077, 16.527], [9.697, 4.126, 22.137], [8.168, 2.364, 20.338], [3.336, 2.383, 22.421], [7.169, 0.63, 21.937], [0.505, 2.354, 20.268], [5.922, 4.132, 23.525], [9.602, 2.501, 18.807], [7.167, 4.132, 21.938], [2.331, 7.573, 15.57], [1.919, 0.633, 21.936], [9.698, 7.629, 22.134], [7.107, 7.648, 19.714], [5.524, 3.373, 19.178], [3.128, 5.783, 20.266], [7.041, 0.496, 19.814], [1.825, 0.484, 12.686], [4.448, 7.632, 22.134], [10.029, 9.378, 23.948], [1.543, 0.554, 19.849], [8.352, 5.94, 20.321], [4.342, 9.438, 18.64], [8.659, 7.461, 18.347], [3.097, 4.168, 18.218], [0.373, 4.283, 14.899], [8.201, 9.106, 14.916], [7.758, 1.688, 18.058], [2.081, 4.613, 12.063], [5.518, 0.618, 12.365], [4.398, 2.018, 16.386], [0.658, 7.462, 16.103], [1.069, 2.903, 11.969], [4.597, 9.794, 16.475], [9.716, 9.21, 18.338], [0.582, 5.791, 20.076], [5.798, 5.651, 15.042], [7.82, 9.804, 17.533], [9.903, 1.035, 12.908], [5.393, 5.344, 16.787], [6.563, 0.516, 15.722], [9.005, 1.136, 15.767], [2.85, 0.535, 18.338], [4.347, 5.756, 18.418], [8.438, 0.417, 13.971], [5.916, 8.003, 17.936], [5.162, 7.622, 14.868], [3.405, 7.558, 18.421]]}, "structure_after_r2SCAN": {"cell_angstrom": [10.5, 10.5, 29.0], "elements": "Si Si O O O O Si Si O Si Si Si O O Si O O O O O Si Si Si O Si Si O O Si Si O Si O O O O O Si Si O O O O O O O O O O O Si O Si O O O Si O O O Si O O O O O O O O Si Si O O O O O O O O Hf Hf O Hf Hf O O Hf O O Hf Hf O O O Hf O O O O O O O Hf O O Hf Hf Hf Hf O O Hf Hf O O O Hf Hf O O O O O O Hf O O Hf Hf O O O O Hf O O Hf O O O Hf O Hf O O Sn O O Sn Sn O Ti O O Sn O Ti O O O O O O Sn Sn O O O", "tags": "010100010111011111010101011000001110111100011011101101011010000110011010122222112222222112211212121211111112222112212221112122121212211111221111111111111111111111111111", "positions_angstrom": [[0.085, 1.847, 6.122], [1.174, 8.331, 9.25], [5.733, 1.923, 8.785], [5.359, 5.197, 10.637], [9.48, 2.924, 5.491], [9.494, 8.159, 6.062], [8.336, 3.964, 6.118], [2.716, 9.757, 11.77], [6.788, 7.422, 5.832], [4.773, 3.723, 10.989], [6.783, 1.689, 9.957], [5.135, 0.282, 15.7], [6.843, 3.628, 5.543], [4.164, -0.178, 11.275], [4.675, 6.648, 10.919], [9.169, 3.319, 14.488], [7.682, 6.487, 15.504], [7.116, 9.476, 12.834], [8.656, 5.58, 6.014], [8.111, 7.042, 12.922], [0.212, 9.227, 6.413], [0.961, 1.475, 13.174], [4.4, 2.756, 8.39], [1.226, 1.994, 14.727], [8.275, 7.118, 6.494], [8.767, 7.17, 9.607], [1.835, 9.213, 10.464], [4.267, 8.167, 5.051], [3.259, 9.254, 5.801], [3.869, 7.798, 8.169], [1.657, 8.867, 5.69], [5.261, 3.991, 5.804], [8.625, 3.783, 11.956], [8.607, 5.674, 10.184], [1.768, 5.079, 14.019], [4.216, 2.88, 5.179], [4.839, 0.251, 14.128], [8.115, 0.311, 16.817], [8.703, 7.19, 14.423], [3.776, 3.339, 9.732], [1.594, 2.156, 5.573], [10.28, 0.24, 5.926], [2.362, 7.375, 8.597], [4.639, 7.611, 9.607], [3.301, 6.278, 11.756], [8.092, 7.309, 8.114], [8.29, 1.792, 9.411], [6.799, 4.188, 13.9], [10.079, 3.595, 9.716], [3.715, 9.208, 7.372], [9.586, 4.583, 10.9], [7.872, 8.139, 10.569], [5.203, 6.975, 5.73], [6.045, 2.686, 11.136], [8.313, 3.641, 7.698], [6.746, 0.3, 10.713], [7.192, 8.025, 12.02], [0.012, 2.103, 7.724], [10.349, 7.521, 9.725], [4.516, 6.73, 7.17], [3.172, 1.799, 5.85], [5.078, 5.465, 5.104], [3.427, 1.845, 7.461], [0.71, 3.376, 18.336], [0.413, 5.338, 11.438], [3.462, 0.288, 5.294], [4.916, 3.97, 7.416], [4.376, 5.236, 14.168], [5.655, 7.465, 11.962], [9.313, 2.744, 8.592], [8.006, 3.282, 13.372], [0.502, 9.185, 8.032], [10.23, 6.806, 14.515], [4.755, 3.583, 22.195], [2.279, 1.827, 23.953], [5.088, 5.332, 24.007], [10.338, 1.825, 24.007], [2.279, 5.33, 23.954], [10.624, 0.135, 18.548], [10.157, 5.226, 18.479], [3.645, 8.829, 22.48], [7.528, 8.831, 23.951], [6.233, 7.078, 23.581], [0.981, 3.575, 23.582], [4.755, 0.08, 22.196], [2.227, 7.08, 21.994], [0.98, 7.076, 23.581], [1.081, 6.727, 18.062], [2.944, 8.615, 12.878], [0.984, 0.076, 23.583], [8.896, 8.828, 22.48], [6.211, 5.507, 19.719], [6.166, 8.764, 20.167], [10.008, 0.077, 22.195], [4.342, 1.79, 18.418], [7.478, 7.076, 21.994], [0.916, 8.634, 19.859], [2.279, 8.828, 23.953], [3.361, 8.836, 20.347], [7.529, 5.331, 23.954], [8.709, 3.719, 18.424], [0.195, 5.075, 16.424], [7.392, 3.773, 19.902], [3.773, 3.531, 12.217], [7.421, 1.665, 13.309], [3.585, 7.065, 13.934], [2.037, 3.531, 19.91], [3.644, 5.332, 22.48], [6.23, 0.078, 23.582], [5.087, 8.828, 24.007], [7.525, 1.828, 23.952], [6.674, 8.212, 16.189], [2.161, 6.963, 19.809], [10.338, 5.326, 24.005], [2.228, 3.579, 21.997], [5.663, 0.316, 18.935], [8.894, 1.826, 22.481], [8.895, 5.327, 22.48], [5.085, 1.832, 24.008], [8.713, 8.935, 20.196], [3.343, 1.824, 20.302], [10.674, 8.556, 16.539], [10.005, 3.574, 22.196], [8.451, 1.842, 20.393], [3.645, 1.831, 22.48], [7.477, 0.078, 21.996], [0.791, 1.828, 20.313], [6.23, 3.58, 23.583], [9.896, 1.98, 18.845], [7.475, 3.58, 21.997], [2.522, 7.317, 15.539], [2.228, 0.081, 21.995], [10.006, 7.078, 22.193], [7.405, 7.136, 19.766], [5.742, 3.099, 19.076], [3.442, 5.214, 20.327], [7.368, -0.034, 19.877], [2.071, 0.53, 12.52], [4.756, 7.08, 22.193], [10.338, 8.826, 24.006], [1.843, 0.018, 19.909], [8.647, 5.391, 20.378], [4.656, 8.924, 18.719], [8.951, 6.95, 18.403], [3.306, 3.619, 18.267], [0.502, 3.839, 14.89], [8.404, 8.754, 14.893], [8.022, 1.211, 18.128], [2.054, 4.52, 12.145], [5.687, 0.436, 12.355], [4.664, 1.581, 16.465], [0.862, 6.981, 16.049], [0.881, 2.887, 12.371], [4.892, 9.392, 16.564], [10.018, 8.683, 18.385], [0.896, 5.278, 20.097], [5.885, 5.362, 15.021], [8.118, 9.355, 17.566], [10.116, 0.56, 12.971], [5.511, 5.016, 16.755], [6.828, 0.12, 15.771], [9.242, 0.75, 15.794], [3.137, 0.013, 18.402], [4.647, 5.125, 18.525], [8.567, 0.111, 13.999], [6.251, 7.588, 17.993], [5.398, 7.39, 14.849], [3.766, 7.011, 18.522]]}, "run_times": ["melt and quench of 2 cells with the learned potential PET-MAD, 64 runs (168 atoms): 2,033 to 5,583 s each on 4 vCPUs (AMD EPYC, Intel Xeon).", "r²SCAN relaxation, 127 runs (168 atoms): 109 to 1,089 s each on 16 vCPUs (AMD EPYC, Intel Xeon).", "HSE06 single point, 3 runs (168 atoms): 490 to 1,494 s each on 16 vCPUs (AMD EPYC, Intel Xeon)."]}